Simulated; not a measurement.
{"formula": "C4H6CuN3", "space_group": "I-42d", "property": "orbital make-up of the electronic states", "method": {"name": "r²SCAN+rVV10, with Löwdin's projections of the states", "program": "our DFT code", "known_error": "In our tests on 61 crystals, our DFT code and VASP agreed within 0.05 eV on a centre and 1 point on a share nine times in ten, but another choice of orbitals often changes a share by 10 to 60% of itself, and typically moves a centre by 0.1 eV, or by 0.3 for an early metal's d and 0.7 for a metal's p."}, "notes": ["Our DFT code projects the states on free atoms' orbitals, made orthogonal by Löwdin's method, and our own script averages over energy, so counts and shares are approximate.", "A shell's centre is the mean energy of the middle 80% of its filled states, over all its element's atoms, and its marks are the means around their 10% and 90% points. Its count includes its share of the bonds, so a formally empty shell has one too.", "Energies are from the valence-band top, and states are counted down to −12 eV. A shell may have gaps between its marks, so its centre is a mean and needn't be a level. Weight in a distant band can pull a mark far out, and the centre too.", "The shares of the highest filled and the lowest empty state are means over any states that are degenerate with them. Those within 0.3 eV can differ, since a flatter band nearby can outweigh that state.", "The rest of the states lies in shells that aren't named, such as most elements' outer s, or in no orbital, as between the atoms. Most metals' empty p shells aren't projected on, so their neighbours' counts and shares take in part of that weight.", "The remaining notes are on the crystal's structure and ground state.", "The gap in r²SCAN+rVV10 is typically 20 to 30% too narrow, by our tests."], "caution": "Some of these results are doubtful; see the notes after them.", "structure": {"cell": {"a": 13.656, "c": 5.236}, "sites": [["Cu", "8d", 0.178, 0.25, 0.125], ["C", "16e", 0.0032, 0.6396, 0.5004], ["C", "16e", 0.0353, 0.7033, 0.2876], ["N", "8d", 0.0258, 0.25, 0.125], ["N", "16e", 0.1288, 0.7201, 0.231], ["H", "16e", 0.0249, 0.0699, 0.8209], ["H", "16e", 0.0566, 0.1733, 0.6428], ["H", "16e", 0.0642, 0.6253, 0.629]], "relaxed_in": "r²SCAN+rVV10", "starting_structure": "a measured one from the Crystallography Open Database"}, "values": {"filled_shells": {"Cu 3d": {"electrons_per_atom": 9.7, "centre_eV": -1.34, "lower_mark_eV": -3.2, "upper_mark_eV": -0.4}, "C 2p": {"electrons_per_atom": 2.7, "centre_eV": -6.86, "lower_mark_eV": -10.0, "upper_mark_eV": -3.9}, "N 2p": {"electrons_per_atom": 3.6, "centre_eV": -6.19, "lower_mark_eV": -11.3, "upper_mark_eV": -2.7}, "H 1s": {"electrons_per_atom": 0.6, "centre_eV": -6.82, "lower_mark_eV": -9.7, "upper_mark_eV": -5.0}}, "shares_within_0.3_eV_of_the_valence_band_top_percent": {"Cu 3d": 71, "N 2p": 16, "C 2p": 2, "the rest": 11}, "shares_within_0.3_eV_of_the_conduction_band_bottom_percent": {"C 2p": 24, "N 2p": 23, "H 1s": 17, "Cu 3d": 3, "the rest": 33}, "shares_of_the_highest_filled_state_percent": {"Cu 3d": 72, "N 2p": 16, "C 2p": 1, "the rest": 11}, "shares_of_the_lowest_empty_state_percent": {"C 2p": 24, "N 2p": 22, "H 1s": 19, "Cu 3d": 4, "the rest": 32}}, "ground_state": {"method": "r²SCAN+rVV10", "program": "our DFT code", "energy_above_hull_meV_per_atom": 149, "magnetic_order": "none"}, "notes_on_the_results": {"notes": ["What a shell has below the lowest energy that is counted, as in the 2s bands of N, O and F, is left out, so its count can be short. That limit may run through a band here, so the marks and centres of N 2p may depend on it.", "The remaining notes are on the crystal's structure and ground state.", "Its volume ends 6% smaller than in the measured structure from which it began."]}, "run_times": {"this_property": ["Our DFT code, r²SCAN+rVV10 single point with density of states (56 atoms, 5×5×5 k-mesh, 12×12×12 k-mesh for the density of states): 3.7 min on 16 vCPUs (AMD EPYC)."]}}